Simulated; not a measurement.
{"formula": "CrTa2O6", "space_group": "P-1", "property": "band gap", "method": {"name": "HSE06, without phonons or spin–orbit coupling, but for the values that name the coupling", "program": "dft", "known_error": "In our tests on 44 magnetic insulators of 3d metals, HSE06 missed the measured gap, mostly an edge of absorption, by 0.7 eV on average, and was usually too wide."}, "notes": ["The least direct gap is taken within one spin.", "HSE06's band edges were sought on its k-mesh, at points where the ground state's bands lie at or near their edges, and where its own levels pointed to a narrower gap. So a place that symmetry doesn't fix is usually taken from those bands, and is only rough.", "HSE06 can hold up moments and open a false gap in a compound that is really a metal, as many with one d electron or a mixed valence are.", "That is with the moments along c, and is only an estimate, since a magnet's band edges may be other states in the two methods.", "Coordinates of k are in the reciprocal axes of the conventional cell.", "The remaining notes are on the crystal's structure and ground state.", "r²SCAN+U can choose the wrong magnetic order, or give one to a crystal that really has none."], "caution": "The crystal's structure or ground state is in some doubt; see the notes after the results.", "values": {"band_gap_eV": 1.17, "gap_type": "indirect, but nearly direct", "valence_top_at": "zone-boundary point k = (0, 0.5, −0.5)", "conduction_bottom_at": "near k = (0.01, 0.43, −0.17)", "least_direct_gap_eV": 1.18, "least_direct_gap_at": "near k = (0.01, −0.49, 0.28)", "band_gap_with_spin_orbit_eV": 1.16, "sizes_of_the_largest_moments_within_atomic_spheres_μB": {"Cr": 3.12}}, "structure": {"cell": {"a": 4.75, "b": 9.509, "c": 10.359, "alpha": 116.9, "beta": 90.69, "gamma": 90.25}, "sites": [["Cr", "1a", 0, 0, 0], ["Cr", "1c", 0, 0.5, 0], ["Cr", "1f", 0.5, 0, 0.5], ["Cr", "1h", 0.5, 0.5, 0.5], ["Ta", "2i", -0.0024, 0.3409, 0.6704], ["Ta", "2i", 0.0045, 0.1622, 0.3349], ["Ta", "2i", 0.5009, 0.8304, 0.1673], ["Ta", "2i", 0.4956, 0.6736, 0.8333], ["O", "2i", 0.1892, 0.3461, 0.5016], ["O", "2i", 0.1904, 0.8423, 0.4974], ["O", "2i", 0.1928, 0.5214, 0.8286], ["O", "2i", 0.2009, 0.6815, 0.1714], ["O", "2i", 0.2082, 0.0163, 0.8149], ["O", "2i", 0.2125, 0.1842, 0.1772], ["O", "2i", 0.2797, 0.6986, 0.6831], ["O", "2i", 0.2925, 0.2053, 0.6851], ["O", "2i", 0.2973, 0.0086, 0.3281], ["O", "2i", 0.3024, 0.8492, 0.0013], ["O", "2i", 0.3084, 0.5087, 0.3248], ["O", "2i", 0.3192, 0.3404, 1.0004]], "relaxed_in": "r²SCAN+U (U = 1 eV on Cr)", "starting_structure": "a calculated one from the Materials Project"}, "ground_state": {"method": "r²SCAN+U", "program": "dft", "energy_above_hull_meV_per_atom": 22, "band_gap_eV": 0.4, "band_gap_with_spin_orbit_eV": 0.39, "magnetic_order": "ferrimagnetic"}, "notes_on_the_results": {"notes": ["At their nearest, the two edges' k-points lie 0.20 Å⁻¹ apart.", "Both edges belong to the spin of the positive moments.", "The gap with spin–orbit coupling is HSE06's, less the 0.01 eV that the coupling takes from the gap in r²SCAN+U on this structure.", "The remaining notes are on the crystal's structure and ground state.", "The lowest calculated mixture of competing phases rests on the fitted energy of Cr, with which that metal's compounds are usually off by 0.1 eV for each of its atoms, and seldom by over 0.3. Alloys and other metal-rich compounds of Cr are left out in r²SCAN+U, and one of them might lower the mixture."]}, "run_times": {"this_property": ["HSE06 single point with band energies (36 atoms, 20 k-points, bands at 9 k-points, spin-polarised): 5.9 min on 16 vCPUs (Intel Xeon)."]}}